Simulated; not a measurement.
{"formula": "C11H12OS2", "space_group": "P-1", "property": "Bader charges", "method": {"name": "r²SCAN+rVV10, with Bader's analysis of the density", "program": "our DFT code", "known_error": "In our tests on over 100 crystals, our DFT code's and VASP's mean charges of an element differed by 0.01 e in the median, and by about 0.3 e at most, in perchlorates, where our DFT code's match a calculation with all the electrons."}, "notes": ["Sites are numbered by element in the order of the structure's list, and are given only where an element's atoms differ by 0.05 e or more.", "A Bader charge is not an oxidation state: in a salt it's usually smaller, and in an alloy it also counts how the atoms share the space.", "Our own script averages the atoms' charges, and gives any maximum of the density on a bond between two like atoms of a non-metal or metalloid to those atoms.", "The remaining notes are on the crystal's structure and ground state.", "In a crystal of molecules, the gap in r²SCAN+rVV10 was typically 35 to 45% narrower than by G₀W₀ in our tests."], "structure": {"cell": {"a": 4.977, "b": 7.899, "c": 14.076, "alpha": 83.07, "beta": 90.01, "gamma": 73.89}, "sites": [["C", "2i", 0.0123, 0.3054, 0.2115], ["C", "2i", 0.0477, 0.0076, 0.1211], ["C", "2i", 0.1032, 0.6818, 0.4959], ["C", "2i", 0.1131, 0.9677, 0.7973], ["C", "2i", 0.1252, 0.8173, 0.752], ["C", "2i", 0.1626, 0.2845, 0.1278], ["C", "2i", 0.1808, 0.1321, 0.0843], ["C", "2i", 0.2658, 0.0962, 0.7643], ["C", "2i", 0.299, 0.4205, 0.0844], ["C", "2i", 0.4118, 0.0897, 0.6806], ["C", "2i", 0.4386, 0.7905, 0.3562], ["H", "2i", -0.0035, 0.4221, 0.247], ["H", "2i", 0.0211, 0.3307, 0.5651], ["H", "2i", 0.0329, 0.2717, 0.4463], ["H", "2i", 0.0652, 0.8903, 0.0863], ["H", "2i", 0.2855, 0.4321, 0.0064], ["H", "2i", 0.2537, 0.5552, 0.5212], ["H", "2i", 0.2499, 0.7914, 0.6895], ["H", "2i", 0.2988, 0.1129, 0.0197], ["H", "2i", 0.3674, 0.2997, 0.7913], ["H", "2i", 0.2029, 0.5505, 0.1071], ["H", "2i", 0.4098, -0.0162, 0.6386], ["H", "2i", 0.5212, 0.3822, 0.1058], ["O", "2i", 0.2555, 0.2191, 0.8213], ["S", "2i", 0.279, 0.8483, 0.4628], ["S", "2i", 0.4085, 0.6127, 0.3067]], "relaxed_in": "r²SCAN+rVV10", "starting_structure": "a measured one from the Crystallography Open Database"}, "values": {"mean_charges_e": {"C": -0.01, "H": 0.1, "O": -1.19, "S": 0.06}, "charges_of_unlike_sites_e": {"C1": -0.04, "C2": -0.03, "C3": -0.16, "C4": 0.0, "C5": -0.04, "C6": -0.01, "C7": -0.04, "C8": 0.64, "C9": -0.02, "C10": 0.03, "C11": -0.47, "H1": 0.06, "H2": 0.08, "H3": 0.07, "H4": 0.08, "H5": 0.03, "H6": 0.07, "H7": 0.05, "H8": 0.05, "H9": 0.59, "H10": 0.04, "H11": 0.06, "H12": 0.04, "S1": 0.14, "S2": -0.01}, "mean_basin_volumes_Å3": {"C": 10.4, "H": 6.1, "O": 16.5, "S": 27.7}}, "ground_state": {"method": "r²SCAN+rVV10", "program": "our DFT code", "energy_above_hull_meV_per_atom": 140, "magnetic_order": "none"}, "notes_on_the_results": {"notes": ["The remaining notes are on the crystal's structure and ground state.", "Its volume ends 7% smaller than in the measured structure from which it began. The calculation leaves out thermal and zero-point expansion."]}, "run_times": {"this_property": ["Our DFT code, r²SCAN+rVV10 single point with Bader charges (52 atoms, 84 k-points): 22 s on 16 vCPUs (AMD EPYC)."]}}